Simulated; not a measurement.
{"formula": "CuMnCrSe4", "space_group": "Imma", "property": "relaxed structure and formation energy", "method": {"name": "r²SCAN", "program": "dft", "known_error": "On magnetic metals in our tests, it missed measured formation enthalpies by 0.08 eV per atom and volumes by 2% on average. Its competing phases and elements may have used any of our builds. Put on one zero, their energies agreed within 0.13 meV per atom in nine of ten, but about one magnetic run in fifty ended in another state."}, "notes": ["A learned potential took the relaxation's first steps, and DFT finished it. No distortion of lower symmetry was looked for, except any that an order of spins or orbitals brings, so the crystal may be unstable against one.", "The hull is built from a list of measured and predicted phases of these elements, in the same method. Most of those were relaxed by a learned potential and then loosely by DFT, which in a few left the potential's cell as it was.", "In our tests the cohesive energies of 22 transition metals missed by 0.4 eV per atom on average, and a compound carries its elements' errors in proportion.", "The states at the Fermi level are averaged over about 0.1 eV.", "A label such as Se1 counts that element's sites, in the structure's order.", "Our list of phases has no other structure of this formula, so none was compared.", "Without a U, r²SCAN can turn an insulating sulfide or selenide with moments into a metal, as r²SCAN did GaV₄S₈ in our tests, though most such metals had no gap in HSE06 either.", "r²SCAN can give a metal moments that are too large, or that the real one lacks, and can choose the wrong order."], "values": {"formation_energy_eV_per_atom": -0.691, "energy_above_hull_meV_per_atom": 0, "cohesive_energy_eV_per_atom": 3.65, "band_gap_eV": 0.0, "states_at_fermi_level_per_eV_per_atom": 0.29, "unenhanced_sommerfeld_coefficient_mJ_per_K2_per_mol_of_atoms": 0.68, "density_g_per_cm3": 5.74, "volume_Å3_per_atom": 20.11, "magnetic_order": "ferromagnetic", "kind_of_order_is_decided_in_this_method": true, "net_moment_μB_per_formula_unit": 6.05, "dimensions_of_bonding": 3, "is_polar": false, "nearest_neighbours_Å": {"Cu–Se": 2.38, "Mn–Se": 2.51, "Cr–Se": 2.52}, "neighbours": {"Cu": "4 Se (2 at 2.38 and 2 at 2.39 Å) [CuSe₄ tetrahedron]", "Mn": "6 Se (2 at 2.51 and 4 at 2.54 Å) [MnSe₆ octahedron, angles 86 to 94°]", "Cr": "6 Se (4 at 2.52 and 2 at 2.53 Å) [CrSe₆ octahedron, angles 87 to 93°]", "Se1": "1 Cu at 2.38 Å, 1 Cr at 2.53 Å and 2 Mn at 2.54 Å", "Se2": "1 Cu at 2.39 Å, 1 Mn at 2.51 Å and 2 Cr at 2.52 Å"}, "shortest_distances_of_other_pairs_Å": {"Cr–Cr": 3.67, "Mn–Cr": 3.67, "Mn–Mn": 3.71}, "lowest_mixture_of_other_formulas": [{"formula": "Cu2MnCr3Se8", "space_group": "R-3m", "share_of_atoms": 0.667, "formation_energy_eV_per_atom": -0.705, "structure_is_by_analogy": true}, {"formula": "CuMn2Se4", "space_group": "Fd-3m", "share_of_atoms": 0.333, "formation_energy_eV_per_atom": -0.651, "structure_is_by_analogy": true}], "energy_above_that_mixture_meV_per_atom": -5}, "structure": {"cell": {"a": 7.415, "b": 7.343, "c": 10.34}, "sites": [["Cu", "4e", 0, 0.25, 0.6215], ["Mn", "4c", 0.25, 0.25, 0.25], ["Cr", "4a", 0, 0, 0], ["Se", "8h", 0, 0.0137, 0.2442], ["Se", "8i", 0.2331, 0.25, 0.0073]], "relaxed_in": "r²SCAN", "before_relaxation": {"source": "a guess, made by putting other elements into another crystal's structure, and relaxing or resizing it with learned potentials", "space_group": "Imma", "cell": {"a": 7.353, "b": 7.376, "c": 10.392}, "sites": [["Cu", "4e", 0, 0.25, 0.6243], ["Mn", "4c", 0.25, 0.25, 0.25], ["Cr", "4a", 0, 0, 0], ["Se", "8h", 0, 0.0131, 0.2432], ["Se", "8i", 0.2343, 0.25, 0.0072]]}}, "notes_on_the_results": {"notes": ["Through its 4 Se, Cu shares corners with 6 Mn and 6 Cr. Through its 6 Se, Mn shares edges with 2 Mn and 4 Cr, and corners with 6 Cu. Through its 6 Se, Cr shares edges with 4 Mn and 2 Cr, and corners with 6 Cu.", "The formation energy is relative to fcc Cu, antiferromagnetic δ-Mn (lower in r²SCAN than its usual form), antiferromagnetic bcc Cr and trigonal Se.", "The relaxed crystal is itself among the listed phases, one built by analogy with a form of CuMnCrS₄.", "Its electrons could fill whole bands, but these overlap the next by at least 0.77 eV."]}, "run_times": {"relaxation_and_ground_state": ["The learned potential PET-OMat, first guess at the structure, which DFT may not use (14 atoms): 8 s on 4 vCPUs (AMD EPYC).", "r²SCAN single point (14 atoms, 48 k-points, spin-polarised): 22 s on 4 vCPUs (AMD EPYC).", "r²SCAN single point, 15 runs (spin-polarised): from 10 s (14 atoms, 5×5×5 k-mesh, light settings) to 65 s (28 atoms, 180 k-points) on 16 vCPUs (AMD EPYC), summing to 7.1 min.", "r²SCAN relaxation, 2 runs (spin-polarised, 5 steps): 21 s (14 atoms, 5×5×5 k-mesh) and 50 s (28 atoms, 72 k-points) on 16 vCPUs (AMD EPYC).", "r²SCAN single point with band energies, 2 runs (14 atoms, 300 k-points, spin-polarised): 24 s (bands at 4 k-points) and 52 s (bands at 153 k-points) on 16 vCPUs (AMD EPYC).", "Together these used 2.6 vCPU-hours."]}}